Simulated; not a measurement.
{"formula": "Cu3CoS4", "space_group": "I-42m", "property": "optical response and colour of a metal", "method": {"name": "r²SCAN", "program": "dft", "known_error": "In our tests on 21 metals, its reflectance near 633 nm missed the measured one by 4 percentage points in the median, but by 19 to 28 in copper, TiN and AuAl₂, and in an earlier test by 38 in VN."}, "notes": ["The spectrum is that of independent particles, without local fields or spin–orbit coupling. The free electrons' damping isn't calculated, but taken as 0.1 eV. The transitions between bands are smeared by 0.1 eV, and their lifetimes, which would smooth peaks and dips, are left out.", "A reflectance is a flat surface's at normal incidence, and the colour is that of its mirror reflection in daylight. They and ε are means over polarisations. The film is free-standing and has that mean ε, and the sunlight is AM1.5G. The sphere is far smaller than the wavelength, and a value for a range is a mean over photon energy. The dip is the lowest clear local minimum from 390 to 750 nm, and its place is only rough.", "r²SCAN puts the filled d bands of Cu too high, so any transitions from them begin too low, in a true metal by some tenths of an eV. These are the figures of the magnetic order that is given, and can change much with that order. The plasma energy and colour can be far off if the moments are false.", "The lowest plasmon is taken as the first energy at which ε₁ rises through zero with an ε₂ under 2, or under 5 if that zero is sharp. The strongest peak of energy loss can lie far higher.", "The remaining notes are on the crystal's structure and ground state.", "Without a U, r²SCAN can turn an insulating sulfide or selenide with moments into a metal, as r²SCAN did GaV₄S₈ in our tests, though most such metals had no gap in HSE06 either.", "r²SCAN can give a metal moments that are too large, or that the real one lacks, and can choose the wrong order."], "values": {"unscreened_plasma_energy_of_free_electrons_eV": 4.13, "least_unscreened_plasma_energy_over_polarisations_eV": 4.04, "polarisation_of_plasmon_and_onset": "none, as they are those of the mean ε", "lowest_plasmon_eV": 3.34, "interband_onset_eV": null, "width_of_clear_window_above_plasmon_eV": 0.0, "reflectance_percent": {"450 nm": 38, "550 nm": 51, "633 nm": 50, "650 nm": 50}, "permittivity_at_633_nm": {"ε1": -3.4, "ε2": 8.8}, "dip_in_reflectance": {"wavelength_nm": 670, "reflectance_percent": 49}, "interband_ε2": {"0.5 eV": 39, "0.75 eV": 11, "1 eV": 5.3, "1.25 eV": 6.9, "1.5 eV": 11, "2 eV": 8.4, "3 eV": 3.2, "5 eV": 1.3}, "plasmonic_quality_−ε1/ε2_at_633_nm": 0.39, "colour_CIELAB": {"L*": 75, "a*": 1, "b*": 12, "C*": 12}, "sunlight_absorbed_by_an_opaque_piece_percent": 45, "daylight_through_a_10_nm_film_percent": 53, "width_of_hyperbolic_range_eV": 0.0, "absorption_of_a_small_sphere_in_water_um2_per_um3": {"400 to 700 nm": 45, "700 to 1350 nm": 13}, "mean_interband_ε2_from_800_to_2500_nm": 11}, "structure": {"cell": {"a": 5.16, "c": 10.301}, "sites": [["Cu", "2a", 0, 0, 0], ["Cu", "4d", 0, 0.5, 0.25], ["Co", "2b", 0, 0, 0.5], ["S", "8i", 0.2442, 0.2442, 0.3776]], "relaxed_in": "r²SCAN", "starting_structure": "a calculated one from the Alexandria database"}, "ground_state": {"method": "r²SCAN", "program": "dft", "energy_above_hull_meV_per_atom": 37, "magnetic_order": "ferromagnetic"}, "notes_on_the_results": {"notes": ["The free electrons' plasma energy is 4.13 eV (4.2 across c and 4.0 along c). With the transitions between bands, the lowest plasmon lies at 3.34 eV, where the mean ε₁ rises through zero and ε₂, with the free electrons' part, is 1.7.", "Up to 8 eV, the mean ε₂ of the transitions between bands has local peaks of 11 at 1.6 eV and 9.7 at 6.4 eV. It is already over 1 at 0.3 eV, the lowest energy that is looked at, so no onset is given. But it falls under 1 higher up. Counting only energies below 5 eV, it stays there longest from 4.58 eV, and that stretch ends at 4.90 eV. It is over 1 at the plasmon, so no clear window, in which it would stay under 1, opens there.", "At 633 nm, by axis, ε is −1.9 + 9.0i across c and −6.4 + 8.3i along c. Depending on the polarisation, it reflects 46% across c and 60% along c, a contrast of 15 points by the unrounded values.", "Between 0.5 and 5 eV, a small sphere of it in water absorbs with its most prominent peak at 3.04 eV, where its cross-section for each volume is 73 μm² per μm³ and ε is −1.5 + 3.0i. The sphere's plasmon needs ε₁ near −3.5 and a small ε₂."]}, "run_times": {"this_property": ["r²SCAN single point with independent-particle optics (8 atoms, 1,024 k-points, 98 bands, k·p interpolation between the k-points, spin-polarised): 75 s on 16 vCPUs (AMD EPYC)."]}}